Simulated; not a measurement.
{"formula": "NiRhPt", "space_group": "Cmcm", "property": "optical response and colour of a metal", "method": {"name": "r²SCAN", "program": "dft", "known_error": "In our tests on 21 metals, its reflectance near 633 nm missed the measured one by 4 percentage points in the median, but by 19 to 28 in copper, TiN and AuAl₂, and in an earlier test by 38 in VN."}, "notes": ["The spectrum is that of independent particles, without local fields or spin–orbit coupling. The free electrons' damping isn't calculated, but taken as 0.1 eV. The transitions between bands are smeared by 0.1 eV, and their lifetimes, which would smooth peaks and dips, are left out.", "A reflectance is a flat surface's at normal incidence, and the colour is that of its mirror reflection in daylight. They and ε are means over polarisations. The film is free-standing and has that mean ε, and the sunlight is AM1.5G. The sphere is far smaller than the wavelength, and a value for a range is a mean over photon energy.", "These are the figures of the magnetic order that is given, and can change much with that order. The plasma energy and colour can be far off if the moments are false.", "The lowest plasmon is taken as the first energy at which ε₁ rises through zero with an ε₂ under 2, or under 5 if that zero is sharp. The strongest peak of energy loss can lie far higher. Over 8 eV ε₁ often grazes zero, so the plasmon can be many eV wide, and another zero could have counted. Its energy hasn't been tested against measurement.", "The remaining notes are on the crystal's structure and ground state.", "The magnetic orders were compared without spin–orbit coupling, which is strong on Rh, and can change which is lowest.", "r²SCAN can give a metal moments that are too large, or that the real one lacks, and can choose the wrong order."], "values": {"unscreened_plasma_energy_of_free_electrons_eV": 6.35, "least_unscreened_plasma_energy_over_polarisations_eV": 5.45, "polarisation_of_plasmon_and_onset": "along c", "lowest_plasmon_eV": 23.35, "interband_onset_eV": null, "reflectance_percent": {"450 nm": 69, "550 nm": 72, "633 nm": 73, "650 nm": 74}, "permittivity_at_633_nm": {"ε1": -19, "ε2": 26}, "interband_ε2": {"0.5 eV": 141, "0.75 eV": 75, "1 eV": 53, "1.25 eV": 43, "1.5 eV": 34, "2 eV": 24, "3 eV": 12, "5 eV": 5.1}, "plasmonic_quality_−ε1/ε2_at_633_nm": 0.75, "colour_CIELAB": {"L*": 88, "a*": 0, "b*": 2, "C*": 2}, "sunlight_absorbed_by_an_opaque_piece_percent": 24, "daylight_through_a_10_nm_film_percent": 16, "width_of_hyperbolic_range_eV": 0.0, "absorption_of_a_small_sphere_in_water_um2_per_um3": {"400 to 700 nm": 11, "700 to 1350 nm": 2.4}, "mean_interband_ε2_from_800_to_2500_nm": 62}, "structure": {"cell": {"a": 3.818, "b": 11.048, "c": 3.813}, "sites": [["Ni", "4c", 0, 0.2485, 0.25], ["Rh", "4c", 0, 0.591, 0.25], ["Pt", "4c", 0, 0.9085, 0.25]], "relaxed_in": "r²SCAN", "starting_structure": "a calculated one from the Alexandria database"}, "ground_state": {"method": "r²SCAN", "program": "dft", "energy_above_hull_meV_per_atom": 39, "magnetic_order": "ferromagnetic"}, "notes_on_the_results": {"notes": ["The free electrons' plasma energy is 6.35 eV (6.6 along a, 5.5 along b and 6.9 along c). The plasmon is given for light polarised along c, where the crystal conducts best. That polarisation's ε₁ first rises through zero at 8.61 eV, but with an ε₂ of 2.9 that is too damped to count as a plasmon. With such a loss a zero counts only if its width is under a fifth of its energy, and this one's width is 5.40 eV. The lowest zero that is sharp, or has little loss, is the plasmon at 23.35 eV.", "For light polarised along c, the ε₂ of the transitions between bands is already over 1 at 0.3 eV, the lowest energy that is looked at, so no onset is given. A clear window, in which it stays under 1 just above the plasmon, is looked for only where the plasmon lies under 5 eV.", "The absorption of a small sphere of it in water has no strong, clear peak between 0.5 and 5 eV, but rises to 105 μm² per μm³ by 5 eV. The sphere's plasmon needs ε₁ near −3.5 and a small ε₂.", "From 7.65 eV to 7.75 eV, ε₁ is negative for one polarisation and positive for another. But to count as hyperbolic it has to be larger in size than ε₂ in both, and no such range is 0.05 eV wide. Within that stretch it comes nearest at 7.68 eV, where ε is 0.04 + 3.3i along a, −0.41 + 3.1i along b and −0.06 + 3.2i along c."]}, "run_times": {"this_property": ["r²SCAN single point with independent-particle optics (6 atoms, 1,280 k-points, 640-point k-mesh for the optics, 113 bands, k·p interpolation between the k-points, spin-polarised): 75 s on 16 vCPUs (Intel Xeon)."]}}